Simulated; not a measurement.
{"formula": "ZnInGaO4", "crystal": "ordered InGaZnO4", "space_group": "R3m", "property": "how much a point defect lowers the lattice thermal conductivity", "of": {"defect": "As on In's site", "site": "3a (0, 0, 0.2153)", "charge": 0, "unpaired_electrons": 0, "guest's_distance_from_that_site_in_r²SCAN_Å": 0.19, "masses_amu": {"As": 74.9, "In": 114.8}, "1e20_per_cm3_as_percent_of_the_atoms": 0.12}, "series": ["Defects on In's site in ordered InGaZnO4, at a charge of 0, as scatterers of heat", "As on In's site in ordered InGaZnO4, at each charge, as a scatterer of heat", "As on In's site in different crystals, at a charge of 0, as a scatterer of heat"], "method": {"programs": "VASP 6.6.1 for the forces, phono3py 4.13 for three-phonon scattering and the Boltzmann equation, FourPhonon 1.3 for four-phonon scattering, and our own scripts for the sum over the three lowest branches, isotope scattering (by Tamura's formula), relaxations, force constants and T-matrix", "steps": ["The defect's spin and starting structure were taken from a separate search of ours in VASP, among several structures.", "It was relaxed in r²SCAN in supercells of 63 and 175 sites, and from r²SCAN's structure in HSE06 and in PBEsol in 63, each at that method's own lattice constants. Its distances and stretching constants are given for the large supercell in r²SCAN, and for the small one in the other two.", "In each of those, force constants were calculated for the guest and its first neighbours, and for any far-moved or spin-bearing atoms and their neighbours, by moves of ±0.02 Å, with symmetry used for equivalent atoms. In r²SCAN's small supercell that was done for the nearest 14 atoms, out to about the second neighbours, and every method takes the outer ones' part from there. HSE06 and PBEsol take the change from the small supercell to the large one from r²SCAN. Further out, to about 9 Å, the change in the force constants comes from the defect's strain and the pure crystal's third-order constants.", "Each phonon's rate of scattering is the T-matrix's, which holds to all orders for one defect in an endless crystal (after Mingo and others, 2010). It's averaged over the defect's orientations, multiplied by the concentration, and added to the phonon's other rates. A rate that is given for a frequency is a weighted mean over the phonons within about 12% of it, each scaled to it as the fourth power (or within about 20% and as the square, for the pure crystal's). So near a sharp resonance it can be far from the rate at that very frequency. Mass and bonds interfere, so their separate parts don't add up to the whole. A resonance here is a frequency at which one scattering channel's phase shift rises through an odd multiple of π/2, where that channel scatters as strongly as it can. It may be sharp or very broad, and is counted only if the shift goes on by at least 0.1π before it falls back. The shifts are found with the crystal's spectrum smoothed over about 0.2% of its highest frequency, so a resonance that needs a sharper feature of that spectrum, such as a flat band's edge, isn't counted. In 200 tests on coarser grids of frequencies and wavevectors, 96% gave the same result within 3%. In the others the lowest resonance moved by up to 60%, or was found on only one grid.", "The pure crystal was relaxed in each method, at 0 K and with no thermal expansion. HSE06's was relaxed in r²SCAN with the hybrid's change in the forces and stress added, as found in a supercell of 63 atoms.", "Its harmonic force constants come from moving each atom by ±0.02 Å, in r²SCAN in a supercell of 224 atoms. HSE06's and PBEsol's are those, plus the method's own difference from r²SCAN in 63 atoms. Each supercell has one k-point, away from Γ, and a cutoff of 420 eV. The dipoles' long-range part has VASP's Born charges in PBEsol, and the electronic permittivity in r²SCAN from our DFT code. It's multiplied by 1.07 in HSE06 and 0.89 in PBEsol, as fitted to their distant force constants.", "Its third- and fourth-order constants were fitted to the forces in small, randomly shaken supercells, in r²SCAN and in PBEsol. HSE06 has no fit of its own. It takes r²SCAN's, with the third order multiplied by 0.97, the ratio of the two methods' cubic forces in one shaken supercell.", "The conductivity is the lattice's alone, with three-phonon, four-phonon and natural isotope scattering, and is a mean over directions unless one is named. Relaxation times were summed over a mesh of 4,761 wavevectors, except in the three lowest branches, which our own script summed over 6,000 distinct ones that crowd towards Γ. There the three- and four-phonon rates are interpolated, with the three-phonon ones near Γ calculated on meshes two and four times as fine. For longer waves than were calculated, both are taken to fall as the square of the frequency. What the full solution of the Boltzmann equation adds to the relaxation times' result was taken from a mesh of 729 wavevectors, and the tunnelling between branches was added."], "known_error": "This method missed our pass mark against measurements at 300 K. For 11 impurities that give few free carriers, r²SCAN's added thermal resistivity is typically off by a factor of 1.6, either way, where the mark was 1.5. The worst three are off by 2.5 to 3, and the conductivity itself typically by 22%. Of 21 pairs of their samples that differ clearly, 15 are in the right order. A twelfth impurity gave no result. No oxide is in that check. The change in the force constants is cut off beyond the nearest atoms, in every method alike. Against r²SCAN's own forces for a frozen sound wave, on ten dopants, that put the bonds' part of the scattering off by about 10% in the middle of the acoustic band, and by a typical factor of 1.5 (2.7 at worst) at the lowest frequencies tested, either way. Against published calculations of 12 defects, r²SCAN's added resistivity is within 40% for nine. For three shallow dopants it's about two to four times smaller than theirs, which we haven't explained."}, "results": {"r²SCAN": {"mean_conductivity_at_300_K_W_per_m_K": {"pure": 24.6, "1e17 per cm³": 24.6, "1e18 per cm³": 24.6, "1e19 per cm³": 24.0, "1e20 per cm³": 20.7, "1e21 per cm³": 13.4}, "defects_per_cm3_that_lower_it_by": {"a tenth": 5e+19, "half": "over 1e21"}, "with_1e20_defects_per_cm3": {"fall_at_300_K_percent": 16, "added_thermal_resistivity_at_300_K_m_K_per_kW": 7.7, "conductivity_at_300_K_with_part_of_the_scattering_W_per_m_K": {"the change of mass alone": 24.1, "the change of the bonds alone": 20.5}, "other_conductivities_W_per_m_K": {"across c, at 300 K": {"pure": 27.8, "with_defects": 22.9}, "along c, at 300 K": {"pure": 18.2, "with_defects": 16.4}, "at 200 K": {"pure": 43.5, "with_defects": 33.8}, "at 400 K": {"pure": 17.2, "with_defects": 15.1}, "at 600 K": {"pure": 10.6, "with_defects": 9.73}, "with boundaries that limit free paths to 20 nm, at 300 K": {"pure": 5.76, "with_defects": 5.01}, "with boundaries that limit free paths to 100 nm, at 300 K": {"pure": 10.4, "with_defects": 8.42}, "with boundaries that limit free paths to 1000 nm, at 300 K": {"pure": 17.0, "with_defects": 13.6}}, "below_which_half_of_the_heat_is_carried_by_relaxation_times_at_300_K": {"frequency_THz": {"pure": 1.7}, "free_path_nm": {"pure": 180}}, "mean_scattering_rates_of_phonons_at_300_K_per_ns": {"0.5 THz": {"by_the_defects": 0.015, "by_their_mass_alone": 0.0019, "by_their_bonds_alone": 0.013, "in_the_pure_crystal": 1.8}, "1 THz": {"by_the_defects": 0.24, "by_their_mass_alone": 0.03, "by_their_bonds_alone": 0.23, "in_the_pure_crystal": 8.0}, "1.5 THz": {"by_the_defects": 1.5, "by_their_mass_alone": 0.16, "by_their_bonds_alone": 1.6, "in_the_pure_crystal": 21}, "2 THz": {"by_the_defects": 4.7, "by_their_mass_alone": 0.39, "by_their_bonds_alone": 6.1, "in_the_pure_crystal": 37}, "3 THz": {"by_the_defects": 58, "by_their_mass_alone": 12, "by_their_bonds_alone": 60, "in_the_pure_crystal": 130}, "4 THz": {"by_the_defects": 66, "by_their_mass_alone": 8.9, "by_their_bonds_alone": 67, "in_the_pure_crystal": 170}}}, "lowest_resonance": {"frequency_THz": 2.6}, "the_guest's_neighbours": [{"to": "3 O", "distance_Å": 1.96, "stretching_constant_eV_per_Å2": 3.4}, {"to": "2 O", "distance_Å": 2.43, "stretching_constant_eV_per_Å2": -1.0}, {"to": "1 O", "distance_Å": 2.46, "stretching_constant_eV_per_Å2": -1.0}], "In's_neighbours_in_the_pure_crystal": [{"to": "6 O", "distance_Å": 2.19, "stretching_constant_eV_per_Å2": 4.3}], "principal_stiffnesses_against_moving_that_atom_alone_eV_per_Å2": {"As": [10.9, 14.5, 15.1], "In in the pure crystal": [10.3, 19.5, 19.5]}}, "HSE06": {"mean_conductivity_at_300_K_W_per_m_K": {"pure": 25.5, "1e17 per cm³": 25.5, "1e18 per cm³": 25.4, "1e19 per cm³": 24.8, "1e20 per cm³": 21.5, "1e21 per cm³": 13.8}, "defects_per_cm3_that_lower_it_by": {"a tenth": 5.2e+19, "half": "over 1e21"}, "with_1e20_defects_per_cm3": {"fall_at_300_K_percent": 16, "added_thermal_resistivity_at_300_K_m_K_per_kW": 7.3, "conductivity_at_300_K_with_part_of_the_scattering_W_per_m_K": {"the change of mass alone": 25.0, "the change of the bonds alone": 21.2}, "other_conductivities_W_per_m_K": {"across c, at 300 K": {"pure": 28.7, "with_defects": 23.7}, "along c, at 300 K": {"pure": 19.1, "with_defects": 17.1}, "at 200 K": {"pure": 44.8, "with_defects": 34.8}, "at 400 K": {"pure": 17.8, "with_defects": 15.6}, "at 600 K": {"pure": 11.0, "with_defects": 10.1}, "with boundaries that limit free paths to 20 nm, at 300 K": {"pure": 5.88, "with_defects": 5.13}, "with boundaries that limit free paths to 100 nm, at 300 K": {"pure": 10.7, "with_defects": 8.69}, "with boundaries that limit free paths to 1000 nm, at 300 K": {"pure": 17.4, "with_defects": 14.0}}, "below_which_half_of_the_heat_is_carried_by_relaxation_times_at_300_K": {"frequency_THz": {"pure": 1.7}, "free_path_nm": {"pure": 180}}, "mean_scattering_rates_of_phonons_at_300_K_per_ns": {"0.5 THz": {"by_the_defects": 0.015, "by_their_mass_alone": 0.0018, "by_their_bonds_alone": 0.014, "in_the_pure_crystal": 1.7}, "1 THz": {"by_the_defects": 0.24, "by_their_mass_alone": 0.028, "by_their_bonds_alone": 0.23, "in_the_pure_crystal": 8.2}, "1.5 THz": {"by_the_defects": 1.4, "by_their_mass_alone": 0.15, "by_their_bonds_alone": 1.5, "in_the_pure_crystal": 20}, "2 THz": {"by_the_defects": 4.3, "by_their_mass_alone": 0.39, "by_their_bonds_alone": 5.0, "in_the_pure_crystal": 35}, "3 THz": {"by_the_defects": 58, "by_their_mass_alone": 10, "by_their_bonds_alone": 57, "in_the_pure_crystal": 120}, "4 THz": {"by_the_defects": 68, "by_their_mass_alone": 8.0, "by_their_bonds_alone": 74, "in_the_pure_crystal": 170}}}, "lowest_resonance": {"frequency_THz": 2.7}, "the_guest's_neighbours": [{"to": "1 O"}, {"to": "2 O", "distance_Å": 1.92, "stretching_constant_eV_per_Å2": 5.4}, {"to": "2 O", "distance_Å": 2.49, "stretching_constant_eV_per_Å2": -1.2}, {"to": "1 O", "distance_Å": 2.56, "stretching_constant_eV_per_Å2": -1.0}], "In's_neighbours_in_the_pure_crystal": [{"to": "6 O", "distance_Å": 2.19, "stretching_constant_eV_per_Å2": 4.1}], "principal_stiffnesses_against_moving_that_atom_alone_eV_per_Å2": {"As": [12.8, 17.0, 18.2], "In in the pure crystal": [10.3, 19.5, 19.5]}}, "PBEsol": {"mean_conductivity_at_300_K_W_per_m_K": {"pure": 23.3, "1e17 per cm³": 23.3, "1e18 per cm³": 23.2, "1e19 per cm³": 22.7, "1e20 per cm³": 19.6, "1e21 per cm³": 12.9}, "defects_per_cm3_that_lower_it_by": {"a tenth": 4.9e+19, "half": "over 1e21"}, "with_1e20_defects_per_cm3": {"fall_at_300_K_percent": 16, "added_thermal_resistivity_at_300_K_m_K_per_kW": 8.2, "conductivity_at_300_K_with_part_of_the_scattering_W_per_m_K": {"the change of mass alone": 22.8, "the change of the bonds alone": 19.1}, "other_conductivities_W_per_m_K": {"across c, at 300 K": {"pure": 26.2, "with_defects": 21.9}, "along c, at 300 K": {"pure": 17.5, "with_defects": 15.0}, "at 200 K": {"pure": 41.0, "with_defects": 31.8}, "at 400 K": {"pure": 16.3, "with_defects": 14.3}, "at 600 K": {"pure": 10.2, "with_defects": 9.3}, "with boundaries that limit free paths to 20 nm, at 300 K": {"pure": 5.48, "with_defects": 4.8}, "with boundaries that limit free paths to 100 nm, at 300 K": {"pure": 9.81, "with_defects": 8.01}, "with boundaries that limit free paths to 1000 nm, at 300 K": {"pure": 16.0, "with_defects": 12.8}}, "below_which_half_of_the_heat_is_carried_by_relaxation_times_at_300_K": {"frequency_THz": {"pure": 1.6}, "free_path_nm": {"pure": 190}}, "mean_scattering_rates_of_phonons_at_300_K_per_ns": {"0.5 THz": {"by_the_defects": 0.015, "by_their_mass_alone": 0.0021, "by_their_bonds_alone": 0.014}, "1 THz": {"by_the_defects": 0.3, "by_their_mass_alone": 0.033, "by_their_bonds_alone": 0.38, "in_the_pure_crystal": 8.4}, "1.5 THz": {"by_the_defects": 9.5, "by_their_mass_alone": 0.17, "by_their_bonds_alone": 48, "in_the_pure_crystal": 22}, "2 THz": {"by_the_defects": 36, "by_their_mass_alone": 0.44, "by_their_bonds_alone": 25, "in_the_pure_crystal": 40}, "3 THz": {"by_the_defects": 69, "by_their_mass_alone": 10, "by_their_bonds_alone": 60, "in_the_pure_crystal": 120}, "4 THz": {"by_the_defects": 46, "by_their_mass_alone": 11, "by_their_bonds_alone": 45, "in_the_pure_crystal": 190}}}, "lowest_resonance": {"frequency_THz": 1.8}, "the_guest's_neighbours": [{"to": "2 O", "distance_Å": 2.12, "stretching_constant_eV_per_Å2": 0.4}, {"to": "1 O", "distance_Å": 2.14, "stretching_constant_eV_per_Å2": 0.2}, {"to": "1 O", "distance_Å": 2.17, "stretching_constant_eV_per_Å2": -0.1}, {"to": "2 O", "distance_Å": 2.21, "stretching_constant_eV_per_Å2": -0.3}], "In's_neighbours_in_the_pure_crystal": [{"to": "6 O", "distance_Å": 2.19, "stretching_constant_eV_per_Å2": 4.1}], "principal_stiffnesses_against_moving_that_atom_alone_eV_per_Å2": {"As": [8.8, 10.7, 11.5], "In in the pure crystal": [9.7, 18.4, 18.4]}}}, "structure": {"host": {"cell_in_Å": {"r²SCAN": {"a": 3.317, "c": 25.809}, "HSE06": {"a": 3.313, "c": 25.837}, "PBEsol": {"a": 3.317, "c": 25.791}}, "sites_in_r²SCAN": [["Zn", "3a", 0.0, 0.0, -0.0004], ["In", "3a", 0.0, 0.0, 0.2153], ["Ga", "3a", 0.0, 0.0, 0.4313], ["O", "3a", 0.0, 0.0, 0.0973], ["O", "3a", 0.0, 0.0, 0.3548], ["O", "3a", 0.0, 0.0, 0.507], ["O", "3a", 0.0, 0.0, 0.9232]], "starting_structure": "a calculated one from the Materials Project"}, "the_guest's_place_in_r²SCAN_as_fractions_of_the_cell": [0.936, 0.968, 0.218], "nearby_atoms_in_r²SCAN_in_Å_from_the_guest_with_x_along_a_and_y_in_the_plane_of_a_and_b": [["As", 0.0, 0.0, 0.0], ["O", -1.43, 0.92, 0.98], ["O", 0.08, -1.7, 0.98], ["O", -1.43, -0.82, -1.06], ["O", 0.13, 2.13, -1.17], ["O", 1.9, -0.95, -1.17], ["O", 1.93, 1.11, 1.06], ["O", 0.17, 0.1, -3.1], ["In", -3.21, 0.08, -0.06], ["In", -1.53, -2.82, -0.06], ["In", 1.83, -2.77, -0.08], ["In", -1.49, 2.97, -0.08], ["In", 1.8, 2.93, -0.06], ["In", 3.44, 0.1, -0.06], ["Zn", -1.48, 1.04, 3.0], ["Zn", 0.16, -1.8, 3.0]]}, "notes": {"on all the methods": ["These values are for this defect alone, spread at random, with no clusters or precipitates. The higher concentrations may be far more than the crystal can dissolve.", "Spin–orbit coupling is left out.", "In r²SCAN, the added resistivity at 1e20 per cm³ changes by 0.16% without the finest mesh of wavevectors, by relaxation times, and by 5.3% if the second neighbours' own force constants come from the strain alone.", "The real material's atoms are disordered, which scatters phonons strongly. This ordered model conducts much better, so a defect lowers its conductivity by a larger share.", "The pure crystal's own force constants and scattering rates were calculated once beforehand, in 1,491 core-hours, which the runs below leave out."]}, "run_times": ["r²SCAN relaxation in VASP, 2 runs (63 atoms): 898 to 1,584 s each on 16 vCPUs (AMD EPYC, Intel Xeon).", "r²SCAN force constants in VASP, 2 runs (63 atoms): 2,057 to 3,661 s each on 16 vCPUs (AMD EPYC, Intel Xeon).", "the change in the force constants, and the supercell's stability, 4 runs: 1 to 2 s each on 4 vCPUs (AMD EPYC, Intel Xeon).", "r²SCAN relaxation in VASP, 2 runs (175 atoms): 751 to 1,626 s each on 32 vCPUs (Intel Xeon).", "r²SCAN force constants in VASP, 5 runs (175 atoms): 2,674 to 4,598 s each on 32 vCPUs (AMD EPYC).", "the T-matrix, and the Boltzmann equation in phono3py, 3 runs: 222 to 267 s each on 16 vCPUs (AMD EPYC, Intel Xeon).", "the scattering's phase shifts, for any resonances, 3 runs: 78 to 87 s each on 16 vCPUs (AMD EPYC).", "HSE06 relaxation in VASP (63 atoms): 1,335 s on 16 vCPUs (AMD EPYC).", "HSE06 force constants in VASP, 5 runs (63 atoms): 1,430 to 2,272 s each on 16 vCPUs (AMD EPYC, Intel Xeon).", "PBEsol relaxation in VASP (63 atoms): 576 s on 16 vCPUs (Intel Xeon).", "PBEsol force constants in VASP (63 atoms): 1,327 s on 16 vCPUs (AMD EPYC)."]}